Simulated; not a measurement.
{"formula": "CuAuZn2", "space_group": "I4/mmm", "property": "electric field gradients and quadrupole couplings", "method": {"name": "r²SCAN", "program": "dft", "known_error": "These runs use's own PAW data, which differ from the ground state's."}, "notes": ["The gradients are for atoms at rest. Vzz is the tensor's principal value of largest size. A coupling is the size of eQVzz/h, for the isotope's tabulated quadrupole moment Q (Stone, IAEA, INDC(NDS)-0833, 2021).", "Spin–orbit coupling is left out, which can move the gradients at and beside Au. In our tests it moved some heavy elements' by next to nothing, and Bi's in Bi₂Se₃ by over half."], "caution": "Some of these results are doubtful; see the notes after them.", "values": {"sites": {"Cu": {"Vzz_1e21_V_per_m2": 2.71, "asymmetry": 0.0, "isotope": "63Cu", "quadrupole_coupling_size_MHz": 14.4, "highest_NQR_line_MHz": 7.22}, "Au": {"Vzz_1e21_V_per_m2": 2.28, "asymmetry": 0.0, "Vzz_axis": "along c", "isotope": "197Au", "quadrupole_coupling_size_MHz": 30.1, "highest_NQR_line_MHz": 15.1}, "Zn": {"Vzz_1e21_V_per_m2": -0.7, "asymmetry": 0.0, "isotope": "67Zn", "quadrupole_coupling_size_MHz": 2.06, "highest_NQR_line_MHz": 0.617}}}, "structure": {"cell": {"a": 3.94, "c": 7.268}, "sites": [["Cu", "2a", 0, 0, 0], ["Au", "2b", 0, 0, 0.5], ["Zn", "4d", 0, 0.5, 0.25]], "relaxed_in": "r²SCAN", "starting_structure": "a calculated one from the Alexandria database"}, "ground_state": {"method": "r²SCAN", "program": "dft", "energy_above_hull_meV_per_atom": 6, "magnetic_order": "none"}, "notes_on_the_results": {"notes": ["At Au, a coarser mesh of k-points changes the gradient by 8%.", "By Löwdin's projections in the DFT code, Au's d orbitals hold 9.76 electrons, and dxy + dx²−y² − (dxz + dyz)/2 − dz² is 0.00, with z along the axis of Vzz. These counts move charge from anions to cations, so they compare only between sites with like neighbours, and to about 0.03 electron. A positive imbalance makes Vzz more positive, but uneven p orbitals, which aren't counted, often outweigh it.", "The gradient at Au is less sure than the known error says. Those of linear gold(I) were 11 to 38% too small, and those of square-planar gold(III) up to 1.9 mm/s off, most of all where the measured one is near zero.", "At Cu and Zn, a coarser mesh of k-points may change the gradient by up to a quarter, or by 0.04 × 10²¹ V/m² where it is small.", "The remaining notes are on the crystal's structure and ground state.", "The crystal lies 6 meV per atom above another structure of this formula, one from Alexandria in space group I-4m2."]}, "run_times": {"this_property": ["r²SCAN single point with electric field gradients (4 atoms, 18,000 k-points): 72 s on 4 vCPUs (Intel Xeon).", "r²SCAN single point with electric field gradients on a coarser k-mesh as a check (4 atoms, 7,776 k-points): 13 s on 4 vCPUs (Intel Xeon).", "r²SCAN single point (4 atoms, 3,888 k-points): 22 s on 4 vCPUs (Intel Xeon).", "Together these used 7.1 vCPU-minutes."]}}